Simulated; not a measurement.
{"formula": "Zr3TiF15", "space_group": "C2/c", "property": "orbital make-up of the electronic states", "method": {"name": "r²SCAN+U (U = 1.4 eV on Ti), with Löwdin's projections of the states", "program": "our DFT code", "known_error": "In our tests on eleven compounds of Cr to Ni, VASP's U, which acts on other orbitals than our DFT code's, gave the d states 1 to 9 points more of the valence edge, in one made the lowest empty state another band's, and moved the d states' centre up by up to 0.4 eV and the anion's p down by up to 0.6 in the five where those were compared, while another choice of orbitals often changes a share by 10 to 60% of itself."}, "notes": ["Our DFT code projects the states on free atoms' orbitals, made orthogonal by Löwdin's method, and our own script averages over energy, so counts and shares are approximate.", "A shell's centre is the mean energy of the middle 80% of its filled states, over all its element's atoms, and its marks are the means around their 10% and 90% points. Its count includes its share of the bonds, so a formally empty shell has one too.", "What a shell has below the lowest energy that is counted, as in the 2s bands of N, O and F, is left out, so its count can be short.", "Energies are from the valence-band top, and states are counted down to −12 eV. A shell may have gaps between its marks, so its centre is a mean and needn't be a level. Weight in a distant band can pull a mark far out, and the centre too.", "The U lowers the filled states of the shell that it acts on and raises the empty ones, so these figures depend on its size.", "The shares of the highest filled and the lowest empty state are means over any states that are degenerate with them. Those within 0.3 eV can differ, since a flatter band nearby can outweigh that state.", "The rest of the states lies in shells that aren't named, such as most elements' outer s, or in no orbital, as between the atoms. Most metals' empty p shells aren't projected on, so their neighbours' counts and shares take in part of that weight.", "The remaining notes are on the crystal's structure and ground state.", "In our tests on five chlorides and bromides, the gap in r²SCAN with a U was up to 1.5 eV too narrow. We have tested no fluoride, whose gap may be several eV too narrow.", "r²SCAN+U can choose the wrong magnetic order, or give one to a crystal that really has none.", "A U can give moments to a compound with one d electron that really has none, as it does the metal SrVO₃, and VO₂, whose ions really pair.", "With a U, an order of the d orbitals can distort a crystal far more than it really does."], "caution": "The crystal's structure or ground state is in some doubt; see the notes after the results.", "structure": {"cell": {"a": 10.193, "b": 11.935, "c": 7.868, "beta": 105.48}, "sites": [["Zr", "4e", 0, 0.1819, 0.25], ["Zr", "8f", 0.2153, 0.4659, 0.3191], ["Ti", "4e", 0, 0.7507, 0.25], ["F", "4e", 0, 0.4587, 0.25], ["F", "8f", 0.0242, 0.2545, 0.0133], ["F", "8f", 0.1143, 0.0666, 0.1462], ["F", "8f", 0.1431, 0.1332, 0.7803], ["F", "8f", 0.144, 0.1027, 0.4596], ["F", "8f", 0.1447, 0.3639, 0.7747], ["F", "8f", 0.1567, 0.2983, 0.3232], ["F", "8f", 0.1613, 0.4837, 0.0472]], "relaxed_in": "r²SCAN+U (U = 1.4 eV on Ti)", "starting_structure": "a guess, made by putting other elements into another crystal's structure, and relaxing or resizing it with learned potentials"}, "values": {"filled_shells": {"Zr 4d": {"electrons_per_atom": 1.4, "centre_eV": -7.45, "lower_mark_eV": -8.2, "upper_mark_eV": -5.9}, "Ti 3d": {"electrons_per_atom": 1.9, "centre_eV": -3.42, "lower_mark_eV": -7.2, "upper_mark_eV": 0.0}, "F 2p": {"electrons_per_atom": 5.6, "centre_eV": -5.88, "lower_mark_eV": -7.8, "upper_mark_eV": -4.4}}, "shares_within_0.3_eV_of_the_valence_band_top_percent": {"Ti 3d": 84, "F 2p": 13, "Zr 4d": 1, "the rest": 2}, "shares_within_0.3_eV_of_the_conduction_band_bottom_percent": {"Ti 3d": 72, "Zr 4d": 19, "F 2p": 8, "the rest": 2}, "shares_of_the_highest_filled_state_percent": {"Ti 3d": 84, "F 2p": 14, "Zr 4d": 1, "the rest": 2}, "shares_of_the_lowest_empty_state_percent": {"Ti 3d": 58, "Zr 4d": 35, "F 2p": 5, "the rest": 1}, "other_spins_edge_below_the_valence_band_top_eV": 4.12, "other_spins_edge_above_the_conduction_band_bottom_eV": 0.22, "top_and_bottom_have_opposite_spins": false}, "ground_state": {"method": "r²SCAN+U", "program": "our DFT code", "energy_above_hull_meV_per_atom": 0, "magnetic_order": "ferromagnetic", "kind_of_order_is_decided_in_this_method": false}, "notes_on_the_results": {"notes": ["The remaining notes are on the crystal's structure and ground state.", "The crystal's relaxation began in space group R-3c with 38 atoms in the primitive cell, and didn't keep that symmetry.", "The magnetic order is undecided, since the lowest states are too close to rank with confidence.", "The electrons with a U may settle in several states, and this is the lowest that a search found in this cell."]}, "run_times": {"this_property": ["Our DFT code, r²SCAN+U single point with density of states (38 atoms, 4×4×4 k-mesh, 8×8×8 k-mesh for the density of states, spin-polarised): 7.1 min on 16 vCPUs (Intel Xeon)."]}}